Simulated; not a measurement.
{"property": "hyperfine couplings of a paramagnetic defect, as ESR and ENDOR would see them", "host": "3C-SiC", "formula": "SiC", "defect": "C on a site of Si next to an interstitial H", "symbol": "C_Si–H_i", "charge": 0, "spin_S": "1/2", "method": "Every coupling is calculated by DFT, and not measured, in the plane-wave PAW program VASP 6.6.1 (a patched build), with the tensors as in Szász, Hornos, Marsman and Gali (Phys. Rev. B 88, 075202). Each is under its method's name: the screened hybrid HSE06; DD-PBE0, an unscreened hybrid with a share of 1/ε∞ = 0.153 of exact exchange (with ε∞ from r²SCAN in our DFT code); the meta-GGA r²SCAN; or the GGA PBEsol. With less exact exchange a trapped carrier tends to spread further. The cell has 216 sites, on r²SCAN's lattice from our DFT code, with the Γ point alone, a cutoff of 400 eV and the PAW files C, H and Si_GW. The starting structure and the spin came from an earlier search over sites, shapes and spins, in r²SCAN and HSE06 in our DFT code. HSE06 relaxed it at that spin, aiming at forces under 0.05 eV/Å. Each method was then made self-consistent at that one structure and spin, from HSE06's orbitals. The contact term includes VASP's perturbative term for the core's polarisation at C, which VASP finds with a GGA's potential in every method. It leaves out the frozen core's polarisation at Si. The calculation is scalar-relativistic, with no spin–orbit coupling, and so has no g shift and no orbital term. It has no vibrations either. Nuclear spins, moments and abundances are from EasySpin's table, after Stone (IAEA INDC(NDS)-0658 and 0650).", "lab_check": "For nuclei other than transition-metal guests' own, the method passed its check against 73 measured couplings of 45 centres: HSE06's median error in a coupling's size was 7%, with 65 within 30%. DD-PBE0's was 7%, r²SCAN's 10% and PBEsol's 19%. HSE06's median error in 16 measured quadrupole couplings' sizes was 8%, and 58 of 71 centres had the point group of their source's model. Signs weren't checked, and many of the measured values were read from abstracts or from others' tables. Another 8 measured centres have no finished calculation.", "known_error": "In tests in HSE06 on a few centres, the largest coupling of the atom with the most spin changed by up to 7% in a cell twice as large (5 centres, in SiC, AlN, Si₃N₄ and HfO₂), by up to 3% with a higher cutoff and finer grids (9 centres), and by under 1% when relaxed further (10). In the first two of those tests, weaker couplings changed by up to 11% and 6%. All of those were at the Γ point. For five more centres in smaller cells of InGaZnO₄, In₂O₃ and ZnO, three of them at a mean-value point, the higher cutoff and finer grids changed none by over 4%. In narrower gaps the spin reaches further, and the errors are larger: for Se⁺ in Si, in PBEsol, 512 sites on a mesh changed the nearest Si's coupling by about 20%, and a weaker one by over a factor of two. Each PAW file was tested on a few small radicals or free ions, against all-electron X2C in PySCF in the same functional, with the coupling's operator by our own code. Each isotope below has VASP's error in a for the worst test with s-like spin, and for the worst with pure p or d spin, whose a comes from polarisation alone, where there was such a test. Those errors are percentages of the all-electron HSE06 value, and a positive one lies on the side away from zero. With p or d spin, much of r²SCAN's and PBEsol's difference from HSE06 in a is this error in the core's treatment, so b and the atoms' spins compare the functionals more fairly. The field gradients weren't tested in that way. Quadrupole couplings of B, Zn, Ga, Ge and In may be somewhat off. Searching 61 defects again, with three times the random moves, found a lower state at 7 of their 183 stable charges (4%).", "definitions": "Couplings are for H = S·A·I, with the state's whole spin S, and include the sign of the isotope's magnetic moment. The isotropic part a is the contact term. The axial part b is half of the dipolar principal value of largest size, so an axial tensor has a + 2b along its axis and a − b across it. At g = 2, 28.0 MHz splits a line by 1 mT. Vzz is the electric field gradient's principal value of largest size, and η is |Vxx − Vyy|/|Vzz|. In the methods other than HSE06, b and Vzz are from the principal values whose axes lie nearest to HSE06's. An atom's spin is the net spin, in electrons, of all the space that is nearer to it than to any other atom, so a vacancy's is shared among its neighbours. The parts by angular momentum are those within its PAW sphere, which misses much of a diffuse orbital and can take in some of a neighbour's. Places are in Å from the defect's middle. They and the axes are in the Cartesian frame of the primitive cell below. A small v is a vacancy.", "notes": ["No mesh was run in this host to show the one k-point's error. In most centres in 4H-SiC a mesh moves some shell's coupling by over a tenth in PBEsol, so some here are probably as rough."], "structure_in_HSE06": {"in_words": "One C lies 0.61 Å from a 4-fold site of Si, with 3 C at 1.57 Å and 1 H at 1.65 Å. One H lies between the sites, with 1 C at 1.09 Å. Those two atoms are 1.65 Å apart.", "atoms_as_element_x_y_z_spin": ["C -0.48 -0.48 -0.48 0.45", "H 0.48 0.48 0.48 0.04", "C 1.11 1.11 1.11 0.04", "C -1.15 -1.15 0.76 0.01", "C 0.77 -1.15 -1.15 0.01", "C -1.15 0.77 -1.15 0.01", "Si -0.10 2.10 2.10 0.00", "Si 2.10 -0.10 2.10 0.00", "Si 2.10 2.10 -0.10 0.00", "Si -2.32 -2.32 -0.17 0.03", "Si -2.32 -0.17 -2.32 0.03", "Si -0.17 -2.32 -2.32 0.03"]}, "spin_on_all_atoms_by_element": {"HSE06": {"C": 0.64, "H": 0.04, "Si": 0.32}, "DD-PBE0": {"C": 0.61, "H": 0.04, "Si": 0.35}, "r²SCAN": {"C": 0.62, "H": 0.04, "Si": 0.34}, "PBEsol": {"C": 0.53, "H": 0.03, "Si": 0.45}}, "isotopes": {"¹³C": {"I": "1/2", "γ/2π_MHz/T": 10.708, "natural_abundance_percent": 1.07, "tests_on_radicals": {"with s-like spin": {"all_electron_a_in_HSE06_MHz": 288, "VASP's_error_percent": {"HSE06": 1, "r²SCAN": 9, "PBEsol": 5}}, "with pure p spin": {"all_electron_a_in_HSE06_MHz": 83.2, "VASP's_error_percent": {"HSE06": 5, "r²SCAN": 40, "PBEsol": 19}}, "VASP's_error_in_b_in_HSE06_percent": 3}}, "¹H": {"I": "1/2", "γ/2π_MHz/T": 42.577, "natural_abundance_percent": 99.9885, "tests_on_radicals": {"with s-like spin": {"all_electron_a_in_HSE06_MHz": 1440, "VASP's_error_percent": {"HSE06": 0, "r²SCAN": 1, "PBEsol": 0}}}}, "²⁹Si": {"I": "1/2", "γ/2π_MHz/T": -8.465, "natural_abundance_percent": 4.6832, "tests_on_radicals": {"with s-like spin": {"all_electron_a_in_HSE06_MHz": -416, "VASP's_error_percent": {"HSE06": 1, "r²SCAN": -5, "PBEsol": 2}}, "with pure p spin": {"all_electron_a_in_HSE06_MHz": -145, "VASP's_error_percent": {"HSE06": 3, "r²SCAN": -15, "PBEsol": 8}}, "VASP's_error_in_b_in_HSE06_percent": -1}}}, "about_the_shells": "No symmetry was imposed on the runs. The approximate point group has those of the crystal's operations that keep the nearby atoms within 0.07 Å (0.2 Å in a flexible network, if its bonds match), and the main spins and their couplings within 15%, in HSE06 or on a mesh if one was run. Spins and tensors are averaged over it, since the supercell and its k-point often have less symmetry than the defect. Where they split like nuclei by more than that, the group found is too low. A shell is the nuclei of one element that lie about as far from the defect's middle and whose principal values match within about 5% of the largest, by symmetry or by chance. Its values are their mean, and its place, neighbours and axis are those of one of them. Only the defect's own atoms, those with the most spin and the most strongly coupled are given, and none that lies nearly as close to the defect's image in the next cell. The values are for one frozen structure, whose spin can be gathered on fewer atoms than ESR finds. A real centre that hops or tunnels between like distortions shows their average, and one on another of the host's sites may differ.", "approximate_point_group": "C3v", "shells": [{"nucleus": "¹³C", "count": 1, "role": "the defect's own and the one with the most spin in HSE06", "place_Å": "-0.48 -0.48 -0.48", "neighbours": "3 C at 1.57 Å and 1 H at 1.65 Å", "spin_on_each_atom": {"HSE06": 0.447, "DD-PBE0": 0.405, "r²SCAN": 0.436, "PBEsol": 0.269}, "spin_in_its_sphere_in_HSE06": {"s": 0.022, "p": 0.282}, "isotropic_a_MHz": {"DD-PBE0": 71.3, "r²SCAN": 128}, "core's_part_of_a_in_HSE06_MHz": -62.6, "axial_b_MHz": {"HSE06": 51.9, "DD-PBE0": 47.4, "r²SCAN": 52.9, "PBEsol": 31.3}, "principal_values_in_HSE06_MHz": [190, 34.8, 34.8], "axis_of_b_in_HSE06": "0.58 0.58 0.58"}, {"nucleus": "¹H", "count": 1, "role": "the defect's own", "place_Å": "0.48 0.48 0.48", "from_the_nearest_atom_with_the_most_spin_Å": 1.65, "neighbours": "1 C at 1.09 Å", "spin_on_each_atom": {"HSE06": 0.042, "DD-PBE0": 0.039, "r²SCAN": 0.04, "PBEsol": 0.027}, "spin_in_its_sphere_in_HSE06": {"s": -0.005, "p": 0.008}, "isotropic_a_MHz": {"DD-PBE0": -19.5, "r²SCAN": -24.0}, "axial_b_MHz": {"HSE06": 19.0, "DD-PBE0": 17.1, "r²SCAN": 18.8, "PBEsol": 11.0}, "principal_values_in_HSE06_MHz": [-43.4, -43.4], "axis_of_b_in_HSE06": "0.58 0.58 0.58"}, {"nucleus": "¹³C", "count": 1, "place_Å": "1.11 1.11 1.11", "from_the_nearest_atom_with_the_most_spin_Å": 2.74, "neighbours": "1 H at 1.09 Å and 3 Si at 1.85 Å", "spin_on_each_atom": {"HSE06": 0.039, "DD-PBE0": 0.035, "r²SCAN": 0.038, "PBEsol": 0.023}, "spin_in_its_sphere_in_HSE06": {"s": 0.007, "p": 0.025}, "isotropic_a_MHz": {"DD-PBE0": 42.7, "r²SCAN": 45.2}, "core's_part_of_a_in_HSE06_MHz": -4.2, "axial_b_MHz": {"HSE06": 4.76, "DD-PBE0": 4.24, "r²SCAN": 4.75, "PBEsol": 2.51}, "principal_values_in_HSE06_MHz": [53.4, 39.1, 39.1], "axis_of_b_in_HSE06": "0.58 0.58 0.58"}, {"nucleus": "²⁹Si", "count": 3, "place_Å": "-2.32 -2.32 -0.17", "from_the_nearest_atom_with_the_most_spin_Å": 2.63, "neighbours": "4 C at 1.88 to 1.90 Å", "spin_on_each_atom": {"HSE06": 0.031, "DD-PBE0": 0.031, "r²SCAN": 0.029, "PBEsol": 0.026}, "spin_in_its_sphere_in_HSE06": {"s": 0.005, "p": 0.006, "d": 0.007}, "isotropic_a_MHz": {"DD-PBE0": -43.1, "r²SCAN": -46.7}, "axial_b_MHz": {"HSE06": -2.93, "DD-PBE0": -2.76, "r²SCAN": -2.93, "PBEsol": -2.04}, "principal_values_in_HSE06_MHz": [-52.8, -44.6, -43.3], "axis_of_b_in_HSE06": "0.36 0.36 0.86"}, {"nucleus": "¹³C", "count": 3, "place_Å": "0.95 -3.39 -3.40", "from_the_nearest_atom_with_the_most_spin_Å": 4.37, "neighbours": "4 Si at 1.88 to 1.89 Å", "spin_on_each_atom": {"HSE06": 0.014, "DD-PBE0": 0.014, "r²SCAN": 0.014, "PBEsol": 0.013}, "spin_in_its_sphere_in_HSE06": {"s": 0.003, "p": 0.006}, "isotropic_a_MHz": {"DD-PBE0": 24.0, "r²SCAN": 24.1}, "core's_part_of_a_in_HSE06_MHz": -0.68, "axial_b_MHz": {"HSE06": 1.19, "DD-PBE0": 1.13, "r²SCAN": 1.12, "PBEsol": 0.88}, "principal_values_in_HSE06_MHz": [25.2, 21.6, 21.6], "axis_of_b_in_HSE06": "-0.35 0.66 0.66"}, {"nucleus": "¹³C", "count": 3, "place_Å": "-1.15 0.77 -1.15", "from_the_nearest_atom_with_the_most_spin_Å": 1.57, "neighbours": "1 C at 1.57 Å and 3 Si at 1.90 to 1.95 Å", "spin_on_each_atom": {"HSE06": 0.014, "DD-PBE0": 0.017, "r²SCAN": 0.01, "PBEsol": 0.022}, "spin_in_its_sphere_in_HSE06": {"s": -0.002, "p": -0.006}, "isotropic_a_MHz": {"DD-PBE0": -10.5, "r²SCAN": -9.92}, "core's_part_of_a_in_HSE06_MHz": 0.86, "axial_b_MHz": {"HSE06": 1.7, "DD-PBE0": 1.76, "r²SCAN": 1.47, "PBEsol": 1.84}, "principal_values_in_HSE06_MHz": [-16.0, -14.5, -10.1], "axis_of_b_in_HSE06": "0.58 0.56 0.58"}, {"nucleus": "²⁹Si", "count": 6, "place_Å": "1.99 -0.11 -2.26", "from_the_nearest_atom_with_the_most_spin_Å": 3.06, "neighbours": "4 C at 1.87 to 1.95 Å", "spin_on_each_atom": {"HSE06": 0.017, "DD-PBE0": 0.017, "r²SCAN": 0.017, "PBEsol": 0.016}, "spin_in_its_sphere_in_HSE06": {"s": 0.001, "p": 0.005, "d": 0.002}, "isotropic_a_MHz": {"DD-PBE0": -10.3, "r²SCAN": -12.4}, "axial_b_MHz": {"HSE06": -1.9, "DD-PBE0": -1.88, "r²SCAN": -1.96, "PBEsol": -1.61}, "principal_values_in_HSE06_MHz": [-15.2, -9.8, -9.11], "axis_of_b_in_HSE06": "-0.21 -0.56 0.80"}, {"nucleus": "¹³C", "count": 1, "place_Å": "-3.40 -3.40 -3.40", "from_the_nearest_atom_with_the_most_spin_Å": 5.07, "neighbours": "4 Si at 1.88 to 1.89 Å", "spin_on_each_atom": {"HSE06": 0.002, "DD-PBE0": 0.002, "r²SCAN": 0.002, "PBEsol": 0.003}, "spin_in_its_sphere_in_HSE06": {"s": 0.001, "p": 0.001}, "isotropic_a_MHz": {"DD-PBE0": 8.37, "r²SCAN": 8.18}, "core's_part_of_a_in_HSE06_MHz": 0.09, "axial_b_MHz": {"HSE06": 0.16, "DD-PBE0": 0.16, "r²SCAN": 0.15, "PBEsol": 0.18}, "principal_values_in_HSE06_MHz": [7.34, 6.86, 6.86], "axis_of_b_in_HSE06": "0.58 0.58 0.58"}], "agreement_between_methods": {"about": "Each is against HSE06. The overlap is 1 − Σ|s − s′|/Σ(|s| + |s′|) over all atoms, and is 1 where their spins are the same. The counts and the mean are over the shells above that have a principal value of 5 MHz or more in HSE06, and the mean is of the changes' sizes, in the principal value whose axis lies nearest to that of HSE06's largest.", "DD-PBE0": {"overlap_of_the_atoms'_spins": 0.95, "shells_with_the_same_sign_of_a": "8 of 8", "same_strongest_shell": true, "mean_change_in_the_largest_principal_value_percent": 11}, "r²SCAN": {"overlap_of_the_atoms'_spins": 0.96, "shells_with_the_same_sign_of_a": "8 of 8", "same_strongest_shell": true, "mean_change_in_the_largest_principal_value_percent": 10}, "PBEsol": {"overlap_of_the_atoms'_spins": 0.77, "shells_with_the_same_sign_of_a": "8 of 8", "same_strongest_shell": true, "mean_change_in_the_largest_principal_value_percent": 43}}, "host_crystal": {"space_group": "F-43m", "primitive_cell_Å": ["2.1783 -2.1783 0.0000", "-2.1783 0.0000 -2.1783", "2.1783 2.1783 0.0000"], "supercell_matrix": [[-3, 0, 3], [-3, 0, -3], [-3, -6, -3]], "nearest_image_Å": 13.1}, "run_times": ["a rough start in PBEsol or PBEsol+U, an HSE06 relaxation, and the couplings in HSE06 and then in the three other methods, in VASP (217 atoms): 6,810 s on 16 vCPUs (AMD EPYC)."]}